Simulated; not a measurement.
{"formula": "V3Cr3Ga2", "space_group": "Pmm2", "property": "band gap", "method": {"name": "HSE06, without phonons or spin–orbit coupling", "program": "dft", "known_error": "In our tests HSE06 closed several narrow gaps, of up to 0.3 eV, and an optical one of 0.75 eV. A zero can also be false where the real crystal has a lower symmetry."}, "notes": ["The remaining notes are on the crystal's structure and ground state.", "r²SCAN puts the magnetic metals Cr, Fe and Co too low in energy beside many of their compounds, so one that has been made can seem unstable, most of all where that element is among its competing phases.", "r²SCAN can give a metal moments that are too large, or that the real one lacks, and can choose the wrong order.", "r²SCAN's large moments on Cr made several metals' volumes over 5% too large in our tests."], "caution": "The crystal's structure or ground state is in some doubt; see the notes after the results.", "structure": {"cell": {"a": 4.703, "b": 4.783, "c": 4.793}, "sites": [["V", "1a", 0, 0, 0], ["V", "2f", 0.245, 0.5, 0.2383], ["Cr", "1a", 0, 0, 0.492], ["Cr", "2h", 0.5, 0.2485, 0.7513], ["Ga", "1b", 0, 0.5, 0.7422], ["Ga", "1c", 0.5, 0, 0.2479]], "relaxed_in": "r²SCAN", "starting_structure": "a calculated one from the Open Quantum Materials Database"}, "values": {"band_gap_eV": 0.0}, "ground_state": {"method": "r²SCAN", "program": "dft", "energy_above_hull_meV_per_atom": 80, "band_gap_eV": 0.0, "magnetic_order": "ferrimagnetic", "kind_of_order_is_decided_in_this_method": false}, "notes_on_the_results": {"notes": ["Neither spin has a gap at the Fermi level in HSE06.", "The remaining notes are on the crystal's structure and ground state.", "Another structure of this formula, one from OQMD in space group R32, lies 38 meV per atom below the crystal.", "The magnetic order is undecided, since the lowest states are too close to rank with confidence.", "In its magnetic order, a distortion shifts atoms by up to 0.06 Å, which is averaged out in the structure that is given."]}, "run_times": {"this_property": ["HSE06 single point with band energies (8 atoms, 128 k-points, bands at 10 k-points, spin-polarised): 15 min on 16 vCPUs (AMD EPYC).", "HSE06 single point (8 atoms, 128 k-points, spin-polarised): 61 s on 16 vCPUs (AMD EPYC).", "Together these used 4.4 vCPU-hours."]}}